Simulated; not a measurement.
{"formula": "Th3MoN6", "space_group": "Cmc2_1", "property": "Bader charges", "method": {"name": "r²SCAN, with Bader's analysis of the density", "program": "our DFT code", "known_error": "In our tests on over 100 crystals, our DFT code's and VASP's mean charges of an element differed by 0.01 e in the median, and by about 0.3 e at most, in perchlorates, where our DFT code's match a calculation with all the electrons."}, "notes": ["Sites are numbered by element in the order of the structure's list, and are given only where an element's atoms differ by 0.05 e or more.", "A Bader charge is not an oxidation state: in a salt it's usually smaller, and in an alloy it also counts how the atoms share the space.", "Our own script averages the atoms' charges, and gives any maximum of the density on a bond between two like atoms of a non-metal or metalloid to those atoms.", "The values leave out spin–orbit coupling.", "The remaining notes are on the crystal's structure and ground state.", "The gap in r²SCAN is typically 20 to 30% too narrow, by our tests."], "values": {"mean_charges_e": {"Th": 2.5, "Mo": 2.14, "N": -1.61}, "charges_of_unlike_sites_e": {"N1": -1.62, "N2": -1.5, "N3": -1.52, "N4": -1.75}, "mean_basin_volumes_Å3": {"Th": 18.9, "Mo": 12.1, "N": 15.3}}, "structure": {"cell": {"a": 9.407, "b": 11.935, "c": 5.736}, "sites": [["Th", "4a", 0, 0.1018, 0], ["Th", "8b", 0.2001, 0.3956, 0.0258], ["Mo", "4a", 0, 0.3054, 0.5679], ["N", "4a", 0, 0.2899, 0.239], ["N", "4a", 0, 0.4494, 0.6855], ["N", "8b", 0.1511, 0.2411, 0.7251], ["N", "8b", 0.1594, 0.008, 0.267]], "relaxed_in": "r²SCAN", "starting_structure": "a calculated one from the Open Quantum Materials Database"}, "ground_state": {"method": "r²SCAN", "program": "our DFT code", "energy_above_hull_meV_per_atom": 0, "magnetic_order": "none"}, "run_times": {"this_property": ["Our DFT code, r²SCAN single point with Bader charges (20 atoms, 120 k-points): 33 s on 4 vCPUs (Intel Xeon)."]}}